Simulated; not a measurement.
{"formula": "Y3Pt3InSn2", "space_group": "Amm2", "property": "Mössbauer parameters", "of": {"nucleus": "119Sn"}, "method": {"name": "r²SCAN", "program": "dft", "known_error": "In our tests its isomer shifts missed 27 measured ones by 0.12 mm/s on average, and its splittings were typically a quarter off, and too large for tin(II)."}, "notes": ["The parameters are for atoms at rest. Velocities are for the γ ray of 23.87 keV. The splitting has the sign of eQVzz, for the excited level's tabulated quadrupole moment Q of −132 mb (Stone, IAEA, INDC(NDS)-0833, 2021).", "The isomer shift is against CaSnO₃ or SnO₂, from the density at the nucleus by a straight line that is fitted to the measured shifts of 27 sites. How well it ranks similar crystals hasn't been tested.", "Spin–orbit coupling is left out, which can move the gradients at and beside Pt, In and Sn. In our tests it moved some heavy elements' by next to nothing, and Bi's in Bi₂Se₃ by over half."], "values": {"sites": {"Sn": {"isomer_shift_mm_per_s": 1.66, "quadrupole_splitting_mm_per_s": 0.57, "Vzz_1e21_V_per_m2": -6.89, "asymmetry": 0.1, "Vzz_axis": "at 89° to its shortest bond (to Pt)"}}}, "structure": {"cell": {"a": 3.891, "b": 13.17, "c": 7.59}, "sites": [["Y", "2a", 0, 0, 0], ["Y", "4d", 0, 0.2009, 0.3876], ["Pt", "2a", 0, 0, 0.5972], ["Pt", "4e", 0.5, 0.1674, 0.0901], ["In", "2b", 0.5, 0, 0.3302], ["Sn", "4e", 0.5, 0.1307, 0.7209]], "relaxed_in": "r²SCAN", "starting_structure": "a calculated one from the Open Quantum Materials Database"}, "ground_state": {"method": "r²SCAN", "program": "dft", "energy_above_hull_meV_per_atom": 0, "magnetic_order": "none"}, "notes_on_the_results": {"notes": ["By Löwdin's projections, Sn's valence shell holds 1.36 s and 2.97 p electrons, of which the p orbital along the axis of Vzz holds 1.07 electrons, and the two across it 0.95 each on average. These counts move charge from anions to cations, so they compare only between sites with like neighbours, and to about 0.03 electron. In our tests an imbalance of under 0.2 electron followed the gradient poorly. In a few test crystals an s electron was worth about +3.6 mm/s of shift, and a p electron −0.4."]}, "run_times": {"this_property": ["r²SCAN single point with electric field gradients, 2 runs (9 atoms): 22 s (1,040 k-points) and 40 s (2,048 k-points) on 16 vCPUs (AMD EPYC).", "r²SCAN single point (9 atoms, 480 k-points): 62 s on 4 vCPUs (AMD EPYC).", "Together these used 21 vCPU-minutes."]}}